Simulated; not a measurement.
{"formula": "Ba2ZnZrSe5", "space_group": "Cmc2_1", "property": "relaxed structure and formation energy", "method": {"name": "r²SCAN+rVV10", "program": "dft"}, "notes": ["A learned potential took the relaxation's first steps, and DFT finished it. No distortion of lower symmetry was looked for, except any that an order of spins or orbitals brings, so the crystal may be unstable against one.", "The hull is built from a list of measured and predicted phases of these elements, in the same method. Most of those were relaxed by a learned potential and then loosely by DFT, which in a few left the potential's cell as it was.", "In our tests the cohesive energies of 22 transition metals missed by 0.4 eV per atom on average, and a compound carries its elements' errors in proportion.", "A label such as Ba1 counts that element's sites, in the structure's order.", "The formation energy is relative to bcc Ba, hcp Zn, ω-Zr (lower in r²SCAN+rVV10 than its usual form) and trigonal Se.", "Our list of phases has no other structure of this formula, so none was compared."], "caution": "Some of these results are doubtful; see the notes after them.", "values": {"formation_energy_eV_per_atom": -1.79, "energy_above_hull_meV_per_atom": 24, "cohesive_energy_eV_per_atom": 4.64, "band_gap_eV": 0.88, "gap_is_direct": false, "least_direct_gap_eV": 0.94, "density_g_per_cm3": 5.49, "volume_Å3_per_atom": 27.75, "magnetic_order": "none", "dimensions_of_bonding": 3, "is_polar": true, "nearest_neighbours_Å": {"Zn–Se": 2.37, "Zr–Se": 2.61, "Ba–Se": 3.16}, "neighbours": {"Ba1": "8 Se at 3.18 to 3.71 Å", "Ba2": "8 Se at 3.16 to 3.69 Å", "Zn": "4 Se (1 at 2.37, 2 at 2.46 and 1 at 2.68 Å) [ZnSe₄, with angles of 97, 100, 114 and 119°]", "Zr": "6 Se at 2.61 to 2.78 Å [ZrSe₆ octahedron, angles 83 to 98°]", "Se1": "2 Zn at 2.46 Å (114° apart), 1 Zr at 2.77 Å and 2 Ba at 3.69 and 3.71 Å", "Se2": "2 Zr at 2.73 Å (98° apart) and 3 Ba (1 at 3.29 and 2 at 3.33 Å)", "Se3": "1 Zn at 2.68 Å, 2 Zr at 2.78 Å and 3 Ba (1 at 3.42 and 2 at 3.51 Å)", "Se4": "1 Zr at 2.61 Å and 4 Ba (2 at 3.26 and 2 at 3.27 Å)", "Se5": "1 Zn at 2.37 Å and 4 Ba (2 at 3.16 and 2 at 3.18 Å)"}, "shortest_distances_of_other_pairs_Å": {"Zn–Zr": 3.58}, "lowest_mixture_of_other_formulas": [{"formula": "Ba4ZrSe6", "space_group": "R-3c", "share_of_atoms": 0.407, "formation_energy_eV_per_atom": -2.215, "structure_is_by_analogy": true}, {"formula": "BaZrSe3", "space_group": "Pnma", "share_of_atoms": 0.37, "formation_energy_eV_per_atom": -1.963, "structure_is_from": "the Materials Project"}, {"formula": "ZnSe", "space_group": "F-43m", "share_of_atoms": 0.222, "formation_energy_eV_per_atom": -0.828, "structure_is_from": "the Materials Project"}], "energy_above_that_mixture_meV_per_atom": 24}, "structure": {"cell": {"a": 4.127, "b": 18.56, "c": 13.041}, "sites": [["Ba", "4a", 0, 0.1136, 0], ["Ba", "4a", 0, 0.1264, 0.3765], ["Zn", "4a", 0, 0.4417, 0.2457], ["Zr", "4a", 0, 0.2073, 0.6737], ["Se", "4a", 0, 0.0594, 0.6427], ["Se", "4a", 0, 0.2891, 0.0371], ["Se", "4a", 0, 0.3056, 0.3153], ["Se", "4a", 0, 0.3476, 0.6851], ["Se", "4a", 0, 0.4995, 0.408]], "relaxed_in": "r²SCAN+rVV10", "before_relaxation": {"source": "a calculated one from the Alexandria database", "space_group": "Cmc2_1", "cell": {"a": 4.171, "b": 18.97, "c": 13.197}, "sites": [["Ba", "4a", 0, 0.1146, 0], ["Ba", "4a", 0, 0.1252, 0.3778], ["Zn", "4a", 0, 0.4379, 0.2454], ["Zr", "4a", 0, 0.2087, 0.6736], ["Se", "4a", 0, 0.0634, 0.6415], ["Se", "4a", 0, 0.2881, 0.0375], ["Se", "4a", 0, 0.3039, 0.3149], ["Se", "4a", 0, 0.3473, 0.6855], ["Se", "4a", 0, 0.4977, 0.4064]]}}, "notes_on_the_results": {"notes": ["Through its 8 Se, Ba1 shares faces with 3 Ba, edges with 3 Ba, 2 Zn and 3 Zr, and corners with 4 Ba, 2 Zn and 3 Zr. Through its 8 Se, Ba2 shares faces with 3 Ba and 1 Zr, edges with 3 Ba and 2 Zr, and corners with 4 Ba, 5 Zn and 2 Zr. Through its 4 Se, Zn shares edges with 2 Ba and 2 Zr, and corners with 7 Ba and 2 Zn (Zn–Se–Zn 114°). Through its 6 Se, Zr shares a face with 1 Ba, edges with 5 Ba, 2 Zn and 2 Zr, and corners with 5 Ba.", "No moments survive from a start with parallel spins.", "The band gap is indirect, from Γ to the zone-boundary point k = (0, 1, 0). The least direct gap lies at Γ. Here k is in the reciprocal axes of the conventional cell.", "At its size, the gap in r²SCAN+rVV10 is typically 20 to 40% too narrow, by our tests, and can be under half the real one."], "on_the_method": {"known_error": "On compounds with a large volume per atom in our tests, it missed measured formation enthalpies by 0.06 eV per atom and volumes by 1.7% on average. Its competing phases and elements may have used any of our builds. Put on one zero, their energies agreed within 0.13 meV per atom in nine of ten, but about one magnetic run in fifty ended in another state."}}, "run_times": {"relaxation_and_ground_state": ["The learned potential PET-MAD, first guess at the structure, which DFT may not use (18 atoms): 10 s on 4 vCPUs (AMD EPYC).", "r²SCAN+rVV10 single point (18 atoms, 20 k-points, spin-polarised): 48 s on 4 vCPUs (AMD EPYC).", "r²SCAN+rVV10 single point (18 atoms, 80 k-points): 16 s on 16 vCPUs (AMD EPYC).", "r²SCAN+rVV10 relaxation (18 atoms, 81 k-points, 7 steps): 36 s on 16 vCPUs (AMD EPYC).", "r²SCAN+rVV10 single point with band energies, 2 runs (18 atoms, 80 k-points): 19 s (bands at 8 k-points) and 33 s (bands at 69 k-points) on 16 vCPUs (AMD EPYC).", "Together these used 32 vCPU-minutes."]}}